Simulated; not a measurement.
{"formula": "YInSe3", "space_group": "R3m", "property": "band gap under pressure", "method": {"name": "r²SCAN+rVV10, from cells of slightly less and more volume with the shape and atoms relaxed, at 0 K", "program": "dft", "known_error": "In our tests of r²SCAN on nine mostly stiff crystals without moments, the gap's dE/d ln V was on average 1.0 eV from the measured one and its dE/dP 7 meV per GPa, though a soft crystal's error per GPa can be many times that."}, "notes": ["Its molecules, chains or layers are only weakly bound to one another, so the modulus, and any slope per GPa, is rough."], "caution": "The crystal's structure or ground state is in some doubt; see the notes after the results.", "structure": {"cell": {"a": 4.149, "c": 29.091}, "sites": [["Y", "3a", 0, 0, 0], ["In", "3a", 0, 0, 0.4783], ["Se", "3a", 0, 0, 0.3912], ["Se", "3a", 0, 0, 0.6185], ["Se", "3a", 0, 0, 0.8498]], "relaxed_in": "r²SCAN+rVV10", "starting_structure": "a calculated one from the Alexandria database"}, "values": {"gap_slope_with_pressure_meV_per_GPa": 117, "gap_slope_with_log_volume_eV": -4.07, "least_direct_gap_slope_with_log_volume_eV": -4.07, "hydrostatic_bulk_modulus_GPa": 34.7}, "ground_state": {"method": "r²SCAN+rVV10", "program": "dft", "energy_above_hull_meV_per_atom": 29, "band_gap_eV": 1.05, "magnetic_order": "none"}, "notes_on_the_results": {"notes": ["With 2% less and more volume (steps of 0.02 in ln V), and the shape and atoms relaxed, the pressure changes by +0.77 and −0.62 GPa, which is a bulk modulus of 34.7 GPa. Each 1% of volume changes a by 0.20% and c by 0.59%.", "The r²SCAN+rVV10 gap changes by +85 meV when squeezed and by −78 meV when stretched, so dE/d ln V is −4.07 eV and dE/dP is 117.4 meV per GPa.", "The gap stays direct, so the least direct gap has nearly the same slope.", "The remaining notes are on the crystal's structure and ground state.", "At its size, the gap in r²SCAN+rVV10 is typically 20 to 40% too narrow, by our tests, and can be under half the real one."]}, "run_times": {"this_property": ["r²SCAN+rVV10 relaxation in a fixed cell, 5 runs (5 atoms, 338 k-points): from 5 s (1 step) to 15 s (5 steps) on 16 vCPUs, summing to 54 s.", "r²SCAN+rVV10 single point with band energies, 3 runs (5 atoms): from 12 s (100 k-points, bands at 30 k-points) to 16 s (200 k-points, bands at 34 k-points) on 4 vCPUs (Intel Xeon), summing to 41 s.", "Together these used 17 vCPU-minutes."]}}